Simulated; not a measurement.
{"formula": "NbGa3", "space_group": "I4/mmm", "property": "electron–phonon coupling and superconductivity", "method": {"name": "Harmonic phonons and their coupling to the electrons by linear response in r²SCAN, without spin–orbit coupling, and then the isotropic Eliashberg equations, with an assumed μ* of 0.13, the conventional value (arXiv:cond-mat/9604124), which we take at the phonons' root mean square energy", "program": "dft", "known_error": "In our tests on 39 superconductors it gave 0.3 to 5.5 times the measured transition temperature, and typically 1.3 times, on 20 its λ was typically 1.5 times the value inferred from experiment, and a few metals that hardly superconduct, or don't, got transitions of up to 12 K."}, "notes": ["The mesh of phonons stands for a supercell 11 Å wide. The electrons' smearing of 0.4 eV, with which the phonons were calculated, can hide a weak charge-density wave. For the sums over the Fermi surface, the phonons and their coupling were interpolated onto a much denser mesh.", "A transition temperature of zero means that none was found down to 0.1 K."], "caution": "Some of these results are doubtful; see the notes after them.", "values": {"electron_phonon_coupling_lambda": 0.11, "lambda_by_the_element_that_moves": {"Nb": 0.03, "Ga": 0.08}, "three_lowest_branches_share_of_lambda_percent": 19, "most_strongly_coupled_share_of_the_zone_that_gives_half_of_lambda_percent": 6, "superconducting_temperature_K": 0.0, "superconducting_temperature_at_other_mu_star_K": {"0.10": 0, "0.16": 0}, "superconducting_temperature_anisotropic_K": 0.0, "sommerfeld_coefficient_with_phonon_enhancement_mJ_per_K2_per_mol_of_formula_units": 1.7, "states_of_both_spins_at_fermi_level_per_eV_per_atom": 0.16, "plasma_energy_eV": 2.1, "root_mean_square_fermi_speed_1e6_m_per_s": 0.41, "coupling_weighted_logarithmic_mean_phonon_energy_meV": 19, "coupling_weighted_root_mean_square_phonon_energy_meV": 22, "lambda_times_mean_square_phonon_energy_meV2": 58, "phonon_energy_below_which_half_of_lambda_lies_meV": 20, "highest_phonon_energy_meV": 34}, "structure": {"cell": {"a": 3.791, "c": 8.721}, "sites": [["Nb", "2a", 0, 0, 0], ["Ga", "2b", 0, 0, 0.5], ["Ga", "4d", 0, 0.5, 0.25]], "relaxed_in": "r²SCAN", "starting_structure": "a measured one from the Crystallography Open Database"}, "ground_state": {"method": "r²SCAN", "program": "dft", "energy_above_hull_meV_per_atom": 0, "magnetic_order": "none"}, "notes_on_the_results": {"notes": ["The density of states is averaged over much less than 0.1 eV, and a mean over that range differs from it.", "With an eighth of the points on the mesh for the Fermi surface, λ comes out 2% higher. The full mesh's density of states is within 3% of the converged one. The phonons' own mesh wasn't refined. The phonons were calculated directly at none of the wavevectors that would double the primitive cell, so an instability there could be missed."]}, "run_times": {"this_property": ["r²SCAN single point (4 atoms, 147 k-points): 3 s on 4 vCPUs (AMD EPYC 9R45).", "r²SCAN relaxation, 2 runs (4 atoms): 8 s (3,888 k-points, 2 steps) and 16 s (600 k-points, 3 steps) on 4 vCPUs (AMD EPYC).", "r²SCAN DFPT electron–phonon coupling with its ground state, Boltzmann resistivity and Eliashberg equations (4 atoms, 9×9×9 k-mesh, 3×3×3 q-mesh, 22×22×22 fine k- and q-mesh): 12 min on 16 vCPUs (AMD EPYC).", "Together these used 3.2 vCPU-hours."]}}